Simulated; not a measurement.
{"formula": "ZrV2B6", "space_group": "P6/mmm", "property": "plasma frequency and Fermi velocity", "method": {"name": "r²SCAN", "program": "The DFT code and BoltzTraP2 26.3.1", "known_error": "In our tests on 28 metals, its plasma frequencies missed the measured ones by 13% in the median and were mostly too high, most of all in the magnets Fe and FeSn, at 1.7 and 2.6 times the measured."}, "notes": ["BoltzTraP2 interpolated the bands from 4291 irreducible k-points. The sums over the Fermi surface are at 300 K, without spin–orbit coupling, averaged over magnetic domains. The plasma frequency is Drude's, unscreened. All electrons are taken to have one mean free path λ, which isn't calculated. Correlations that make electrons heavier are left out.", "These are the figures of the magnetic order that is given, and can change much with that order."], "caution": "The crystal's structure or ground state is in some doubt; see the notes after the results.", "values": {"plasma_frequency_eV": 3.88, "rms_fermi_velocity_1e5_m_per_s": 3.55, "resistivity_times_mean_free_path_1e-16_ohm_m2": 12.7, "lowest_plasma_frequency_eV": 3.52, "highest_plasma_frequency_eV": 4.51, "resistivity_times_mean_free_path_along_best_axis_1e-16_ohm_m2": 9.11, "resistivity_times_mean_free_path_along_worst_axis_1e-16_ohm_m2": 15.7}, "structure": {"cell": {"a": 5.276, "c": 3.275}, "sites": [["Zr", "1a", 0, 0, 0], ["V", "2c", "1/3", "2/3", 0], ["B", "6k", 0.3394, 0, 0.5]], "relaxed_in": "r²SCAN", "starting_structure": "a calculated one from the Alexandria database"}, "ground_state": {"method": "r²SCAN", "program": "dft", "energy_above_hull_meV_per_atom": 89, "magnetic_order": "antiferromagnetic"}, "notes_on_the_results": {"notes": ["The plasma frequency is 3.52 eV in the ab plane and 4.51 along c, with a root mean square of 3.88. On their own k-mesh, these sums have 0.40 states per eV and atom at the Fermi level.", "The resistivity times λ is 15.7 × 10⁻¹⁶ Ω m² in the ab plane and 9.11 along c, with a harmonic mean of 12.7.", "The remaining notes are on the crystal's structure and ground state.", "Only some starts reach its moments, and DFT often gives such a metal moments that the real one lacks, so this one's may not be real."]}, "run_times": {"this_property": ["r²SCAN single point with band energies, 15 runs (18 atoms, 800 k-points, spin-polarised): from 18 s (bands at 102 k-points) to 70 s (bands at 715 k-points) on 16 vCPUs (AMD EPYC), summing to 10 min.", "BoltzTraP2, band interpolation and Boltzmann transport, 4 runs (18 atoms): from 5 s (12 bands, 102 irreducible k-points) to 21 s (14 bands, 1,586 irreducible k-points) on 4 vCPUs (AMD EPYC), summing to 39 s.", "BoltzTraP2, band interpolation and Boltzmann transport (18 atoms, 14 bands, 4,291 irreducible k-points): 70 s on 32 vCPUs (AMD EPYC).", "Together these used 3.4 vCPU-hours."]}}